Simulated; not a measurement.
{"formula": "Sc4PdAgGa2", "space_group": "R-3m", "property": "orbital make-up of the electronic states", "method": {"name": "r²SCAN, with Löwdin's projections of the states", "program": "our DFT code", "known_error": "In our tests on 61 crystals, our DFT code and VASP agreed within 0.05 eV on a centre and 1 point on a share nine times in ten, but another choice of orbitals often changes a share by 10 to 60% of itself, and typically moves a centre by 0.1 eV, or by 0.3 for an early metal's d and 0.7 for a metal's p."}, "notes": ["Our DFT code projects the states on free atoms' orbitals, made orthogonal by Löwdin's method, and our own script averages over energy, so counts and shares are approximate.", "A shell's centre is the mean energy of the middle 80% of its filled states, over all its element's atoms, and its marks are the means around their 10% and 90% points. Its count includes its share of the bonds, so a formally empty shell has one too.", "Energies are from the Fermi level, and states are counted down to −12 eV, or −17 for Sc 3d, Ga 4s and Ga 4p. A shell may have gaps between its marks, so its centre is a mean and needn't be a level. Weight in a distant band can pull a mark far out, and the centre too.", "Densities of states are of both spins, and are converged to about 5%, except beside narrow peaks and in dips. Those at the Fermi level are averaged over about 0.1 eV, so beside a steep edge they take in its tail.", "The rest of the states lies in shells that aren't named, such as most elements' outer s, or in no orbital, as between the atoms. Most metals' empty p shells aren't projected on, so their neighbours' counts and shares take in part of that weight.", "The d shell of Sc is wide enough to take in part of the neighbours' states, so its weight in the filled states and at the Fermi level can be too high."], "values": {"filled_shells": {"Sc 3d": {"electrons_per_atom": 1.8, "centre_eV": -1.95, "lower_mark_eV": -5.1, "upper_mark_eV": -0.3}, "Pd 4d": {"electrons_per_atom": 9.3, "centre_eV": -3.5, "lower_mark_eV": -4.0, "upper_mark_eV": -2.4}, "Ag 4d": {"electrons_per_atom": 9.7, "centre_eV": -5.35, "lower_mark_eV": -5.6, "upper_mark_eV": -4.7}, "Ga 4s": {"electrons_per_atom": 1.3, "centre_eV": -6.49, "lower_mark_eV": -7.7, "upper_mark_eV": -2.9}, "Ga 4p": {"electrons_per_atom": 2.9, "centre_eV": -2.16, "lower_mark_eV": -4.6, "upper_mark_eV": -0.5}}, "states_at_the_fermi_level_per_eV_per_atom": 0.51, "mean_states_per_eV_per_atom_in_ranges_from_the_fermi_level": {"−1.5 to 0 eV": 0.6, "−0.3 to 0 eV": 0.6, "0 to 0.3 eV": 0.49, "0 to 1.5 eV": 0.93}, "shares_at_the_fermi_level_percent": {"Sc 3d": 62, "Ga 4p": 20, "Pd 4d": 7, "Ag 4d": 2, "Ga 4s": 1, "the rest": 8}, "states_at_the_fermi_level_per_eV_per_atom_of_its_element": {"Sc 3d": 0.62, "Pd 4d": 0.28, "Ag 4d": 0.084, "Ga 4s": 0.016, "Ga 4p": 0.41}}, "structure": {"cell": {"a": 4.75, "c": 23.225}, "sites": [["Sc", "6c", 0, 0, 0.1221], ["Sc", "6c", 0, 0, 0.3726], ["Pd", "3a", 0, 0, 0], ["Ag", "3b", 0, 0, 0.5], ["Ga", "6c", 0, 0, 0.2477]], "relaxed_in": "r²SCAN", "starting_structure": "a calculated one from the Alexandria database"}, "ground_state": {"method": "r²SCAN", "program": "our DFT code", "energy_above_hull_meV_per_atom": 14, "magnetic_order": "none"}, "notes_on_the_results": {"notes": ["Within 1.5 eV of the Fermi level the density of states, per eV and atom and averaged over about 0.1 eV, is highest (1.34) at +0.55 eV. It stays above half of that from +0.33 to +0.72 eV. Within 1.5 eV of the Fermi level it is lowest (0.46) at +0.10 eV."]}, "run_times": {"this_property": ["Our DFT code, r²SCAN single point with density of states (8 atoms, 9×9×9 k-mesh, 16×16×16 k-mesh for the density of states): 24 s on 16 vCPUs (AMD EPYC)."]}}